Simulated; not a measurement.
{"formula": "Sr5Ga5Si", "space_group": "P-6m2", "property": "electric field gradients and quadrupole couplings", "method": {"name": "r²SCAN", "program": "dft", "known_error": "In our tests on 74 crystals, 83 quadrupole couplings of various elements lay typically 10% from the measured ones, and within 25% four times in five, though small ones can be far off."}, "notes": ["The gradients are for atoms at rest. Vzz is the tensor's principal value of largest size. A coupling is the size of eQVzz/h, for the isotope's tabulated quadrupole moment Q (Stone, IAEA, INDC(NDS)-0833, 2021). A site's number counts its element's sites in the structure's order."], "caution": "Some of these results are doubtful; see the notes after them.", "values": {"sites": {"Sr1": {"Vzz_1e21_V_per_m2": -3.92, "asymmetry": 0.0, "isotope": "87Sr", "quadrupole_coupling_size_MHz": 28.9, "highest_NQR_line_MHz": 4.82}, "Sr2": {"Vzz_1e21_V_per_m2": -0.56, "asymmetry": 0.0, "isotope": "87Sr", "quadrupole_coupling_size_MHz": 4.17, "highest_NQR_line_MHz": 0.694}, "Sr3": {"Vzz_1e21_V_per_m2": -1.24, "asymmetry": 0.0, "isotope": "87Sr", "quadrupole_coupling_size_MHz": 9.11, "highest_NQR_line_MHz": 1.52}, "Ga1": {"Vzz_1e21_V_per_m2": -3.14, "asymmetry": 0.0, "Vzz_axis": "along c", "isotope": "69Ga", "quadrupole_coupling_size_MHz": 13.0, "highest_NQR_line_MHz": 6.49}, "Ga2": {"Vzz_1e21_V_per_m2": -3.69, "asymmetry": 0.78, "Vzz_axis": "along c", "isotope": "69Ga", "quadrupole_coupling_size_MHz": 15.2, "highest_NQR_line_MHz": 8.35}, "Si": {"Vzz_1e21_V_per_m2": -0.42, "asymmetry": 0.0}}}, "structure": {"cell": {"a": 5.691, "c": 10.418}, "sites": [["Sr", "1a", 0, 0, 0], ["Sr", "2h", "1/3", "2/3", 0.323], ["Sr", "2i", "2/3", "1/3", 0.1956], ["Ga", "2g", 0, 0, 0.3097], ["Ga", "3k", 0.8237, 0.1763, 0.5], ["Si", "1c", "1/3", "2/3", 0]], "relaxed_in": "r²SCAN", "starting_structure": "a guess, made by putting other elements into a known structure and scaling its cell"}, "ground_state": {"method": "r²SCAN", "program": "dft", "energy_above_hull_meV_per_atom": 76, "magnetic_order": "none"}, "notes_on_the_results": {"notes": ["By Löwdin's projections, Ga1's p orbital along the axis of Vzz holds 0.81 electrons, and the two across it 0.75 each on average; Ga2's p orbital along the axis of Vzz holds 0.77 electrons, and the two across it 0.69 each on average. These counts move charge from anions to cations, so they compare only between sites with like neighbours, and to about 0.03 electron. In our tests an imbalance of under 0.2 electron followed the gradient poorly.", "At Sr1, Sr2, Sr3 and Si, a coarser mesh of k-points may change the gradient by up to a quarter, or by 0.04 × 10²¹ V/m² where it is small."]}, "run_times": {"this_property": ["r²SCAN single point with electric field gradients, 2 runs (11 atoms): 43 s (405 k-points) and 71 s (726 k-points) on 4 vCPUs (Intel Xeon).", "r²SCAN single point (11 atoms, 405 k-points): 44 s on 4 vCPUs (Intel Xeon).", "Together these used 11 vCPU-minutes."]}}